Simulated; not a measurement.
{"formula": "ZrOTe", "space_group": "P4/nmm", "property": "refractive index and optical absorption", "method": {"name": "r²SCAN+rVV10 by independent particles, moved to HSE06's gap, without excitons, local fields, phonons or spin–orbit coupling", "program": "dft", "known_error": "In our tests on 54 crystals with direct gaps over 1.2 eV, it missed the refractive index measured below the gap by 3% on average, while Abbe numbers were about a quarter too high, and absorption near the edge was often only half the measured."}, "notes": ["Local fields would lower the index and the absorption most for light polarised perpendicular to its layers. In our tests on four layered semiconductors, that index less the one within the layers was 0.2 to 0.6 too high, so a large birefringence may be half the real one, and a small one many times too small or of the wrong sign. If p, d or f levels of Te form a band edge, spin–orbit coupling mixes them, which can brighten a weak or forbidden transition, though not one that parity forbids, and can shrink the spread between polarisations.", "The onsets share the error of HSE06's gap. In our tests on 150 semiconductors to which it gave 1 to 4 eV, HSE06 missed the measured gap by 0.3 eV on average, and was up to about 1 eV too narrow in ionic ones.", "The remaining notes are on the crystal's structure and ground state.", "With spin–orbit coupling a gap in r²SCAN+rVV10 is usually too narrow, so it needn't be nearer the real one than the gap without."], "caution": "Some of these results are doubtful; see the notes after them.", "values": {"refractive_index_at_long_wavelengths": 3.21, "electronic_permittivity": 10.3, "refractive_index_at_589_nm": 3.98, "refractive_index_at_589_nm_by_polarisation": {"across c": 4.27, "along c": 3.38}, "birefringence_at_long_wavelengths": 0.537, "birefringence_at_589_nm": 0.888, "abbe_number": null, "onset_of_direct_absorption_at_1_per_μm_eV": 1.7, "onset_above_band_gap_eV": 0.41, "onset_of_direct_absorption_at_10_per_μm_eV": 1.97, "direct_absorption_at_589_nm_per_μm": 16, "efficiency_of_an_ideal_solar_cell_0.5_μm_thick_by_direct_absorption_percent": 21.6}, "structure": {"origin_choice": 2, "cell": {"a": 3.646, "c": 8.987}, "sites": [["Zr", "2c", 0.25, 0.25, 0.1334], ["O", "2a", 0.75, 0.25, 0], ["Te", "2c", 0.25, 0.25, 0.6818]], "relaxed_in": "r²SCAN+rVV10", "starting_structure": "a calculated one from the Alexandria database"}, "ground_state": {"method": "r²SCAN+rVV10", "program": "dft", "energy_above_hull_meV_per_atom": 21, "magnetic_order": "none"}, "notes_on_the_results": {"notes": ["Every transition is moved up by 0.37 eV, which makes the least direct gap 1.50 eV, as in HSE06. The band gap in HSE06 is 1.29 eV, and without phonons nothing is absorbed between the two.", "The transition across r²SCAN+rVV10's least direct gap, at Γ, is forbidden or nearly so: its Kane energy 2|p|²/m is under 0.01 eV. The first transition at that point whose mean Kane energy is 1 eV or more lies 0.50 eV higher.", "Some polarisation reaches 1 per μm at 1.67 eV, and at 2.01 eV all of them do, a spread of 0.33 eV. By axis, it is first reached at 1.67 eV across c and 2.01 eV along c.", "Up to 8 eV, the mean ε₂, smoothed, has peaks of 12 at 3.1 eV and 13 at 5.0 eV.", "Light of 589 nm lies above the direct gap, so the index there is the real part of a complex one, which we haven't tested and which can change fast with the wavelength. The mean index doesn't rise from 656 nm to 486, where it is 4.00 and 3.74, so it has no Abbe number.", "Sunlight (AM1.5G) offers 36.1 mA/cm² above the band gap of 1.29 eV, of which a film 500 nm thick on a mirror, with no reflection at its front, absorbs 23.9 by direct transitions. With only the radiative loss of a perfect absorber with that gap, a film's efficiency would be 21.6%.", "Spin–orbit coupling, which is left out, narrows the least direct gap by 0.28 eV, and may move the onsets by as much.", "The remaining notes are on the crystal's structure and ground state.", "At its size, the gap in r²SCAN+rVV10 is typically 20 to 40% too narrow, by our tests, and can be under half the real one."]}, "run_times": {"this_property": ["HSE06 single point with band energies (6 atoms, 128 k-points, bands at 2 k-points): 16 s on 16 vCPUs (AMD EPYC).", "r²SCAN+rVV10 single point with independent-particle optics, 2 runs (6 atoms, 256 k-points): 11 s (1 k-point for the optics, 20 empty bands) and 1.8 min (34 empty bands) on 4 vCPUs (AMD EPYC).", "Together these used 12 vCPU-minutes."]}}